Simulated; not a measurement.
{"series": "Loss of a proton from Ga(III) with 2 × L, at a net charge of +3", "what_changes": "the ligand L", "about": "These values are gathered from the members' own records, and the series may have further members that aren't given here. A pair of members is compared in the methods that have both. The methods disagree on it if two put it in opposite orders, each by more than any stated margin, and it's otherwise too close to tell if one is within that margin. Signs are counted likewise. A percentage is null where the mean size is within the margin. Agreement between methods doesn't show that they're right.", "quantities": [{"quantity": "pKa, with 12 outer waters", "methods_and_checks": ["Single points in def2-TZVPD and SMD water, with any CCSD(T) in a local approximation (DLPNO) and near its basis limit, on B3LYP-D4's structures and vibrations of the lowest forms that a learned potential proposed, at 25 °C. Any CCSD(T) has ωB97M-V's outer waters. All methods share their arrangements, which scatter by about 6 kJ/mol a solute, so small differences between members may be chance. Against 183 pKa values of complexes and oxoacids that were measured, or follow from measured constants, ωB97M-V's values with 12 outer waters were 1.6 powers of ten off on average (26% of their mean size), with a mean error of −0.3. The other methods' average misses were: PBE0-D3(BJ) 2.2, r²SCAN-D4 2.6, CCSD(T) 2.1 (on 81). Between like-charged cases that differ only in the ion or the ligand, the 1548 changes were off by 55% of their measured mean size, and 90% of the 1221 of a power of ten or more had the right sign. Within one oxidation state, the 563 changes were off by 80% of their measured mean size, and 85% of the 362 of a power of ten or more had the right sign. The check of ωB97M-V, whose marks were 2 powers of ten, 50% and 85%, was missed. "], "members": [{"member": "1,2,4-triazole", "note": "[Ga(C₂H₃N₃)₂(H₂O)₄]³⁺ ⇌ [Ga(C₂H₃N₃)₂(OH)(H₂O)₃]²⁺ + H⁺. Its record lists a doubt.", "ωB97M-V": 0.0, "PBE0-D3(BJ)": -0.2, "r²SCAN-D4": -1.2}, {"member": "ammonia", "note": "[Ga(NH₃)₂(H₂O)₄]³⁺ ⇌ [Ga(NH₃)₂(OH)(H₂O)₃]²⁺ + H⁺.", "ωB97M-V": 2.3, "PBE0-D3(BJ)": 1.5, "r²SCAN-D4": 0.6, "CCSD(T)": 1.6}, {"member": "imidazole", "note": "[Ga(C₃H₄N₂)₂(H₂O)₄]³⁺ ⇌ [Ga(C₃H₄N₂)₂(OH)(H₂O)₃]²⁺ + H⁺.", "ωB97M-V": 3.0, "PBE0-D3(BJ)": 2.3, "r²SCAN-D4": 1.3}, {"member": "pyrazole", "note": "[Ga(C₃H₄N₂)₂(H₂O)₄]³⁺ ⇌ [Ga(C₃H₄N₂)₂(OH)(H₂O)₃]²⁺ + H⁺.", "ωB97M-V": 4.1, "PBE0-D3(BJ)": 2.7, "r²SCAN-D4": 2.1}], "agreement": {"margin": 0.5, "all methods": {"on_each_member's_sign": {"agree": 3, "disagree": 0, "too_close_to_tell": 1}, "on_each_pair's_order": {"agree": 5, "disagree": 0, "too_close_to_tell": 1}}, "PBE0-D3(BJ) against ωB97M-V": {"on_each_member's_sign": {"agree": 3, "disagree": 0, "too_close_to_tell": 1}, "on_each_pair's_order": {"agree": 5, "disagree": 0, "too_close_to_tell": 1}, "mean_difference": -0.775, "mean_absolute_difference_as_percent_of_the_mean_size": 33.0, "mean_absolute_difference_in_changes_between_members_as_percent_of_their_mean_size": 28.5}, "r²SCAN-D4 against ωB97M-V": {"on_each_member's_sign": {"agree": 3, "disagree": 0, "too_close_to_tell": 1}, "on_each_pair's_order": {"agree": 6, "disagree": 0}, "mean_difference": -1.65, "mean_absolute_difference_as_percent_of_the_mean_size": 70.2, "mean_absolute_difference_in_changes_between_members_as_percent_of_their_mean_size": 18.5}}}, {"quantity": "pKa, with no outer waters", "methods_and_checks": ["Single points in def2-TZVPD and SMD water, with any CCSD(T) in a local approximation (DLPNO) and near its basis limit, on B3LYP-D4's structures and vibrations of the lowest forms that a learned potential proposed, at 25 °C. Each species' form was chosen by ωB97M-V, allowing for outer waters, and so needn't be its lowest without them, or in another method. Against 184 pKa values of complexes and oxoacids that were measured, or follow from measured constants, ωB97M-V's values with no outer waters were 3.7 powers of ten off on average (61% of their mean size), with a mean error of −1.6. The other methods' average misses were: PBE0-D3(BJ) 3.7, r²SCAN-D4 3.6, LC-ωPBE-D3(BJ) 3.8, CCSD(T) 4.3 (on 98). Between like-charged cases that differ only in the ion or the ligand, the 1583 changes were off by 91% of their measured mean size, and 87% of the 1256 of a power of ten or more had the right sign. Within one oxidation state, the 564 changes were off by 118% of their measured mean size, and 85% of the 363 of a power of ten or more had the right sign. The check of ωB97M-V, whose marks were 2 powers of ten, 50% and 85%, was missed. "], "members": [{"member": "1,2,4-triazole", "note": "[Ga(C₂H₃N₃)₂(H₂O)₄]³⁺ ⇌ [Ga(C₂H₃N₃)₂(OH)(H₂O)₃]²⁺ + H⁺. Its record lists a doubt.", "ωB97M-V": -3.2, "PBE0-D3(BJ)": -0.4, "r²SCAN-D4": -1.9, "LC-ωPBE-D3(BJ)": -0.1}, {"member": "ammonia", "note": "[Ga(NH₃)₂(H₂O)₄]³⁺ ⇌ [Ga(NH₃)₂(OH)(H₂O)₃]²⁺ + H⁺.", "ωB97M-V": -3.0, "PBE0-D3(BJ)": -0.2, "r²SCAN-D4": -1.5, "LC-ωPBE-D3(BJ)": 0.0, "CCSD(T)": -2.1}, {"member": "imidazole", "note": "[Ga(C₃H₄N₂)₂(H₂O)₄]³⁺ ⇌ [Ga(C₃H₄N₂)₂(OH)(H₂O)₃]²⁺ + H⁺.", "ωB97M-V": -3.5, "PBE0-D3(BJ)": -0.7, "r²SCAN-D4": -2.3, "LC-ωPBE-D3(BJ)": -0.5}, {"member": "pyrazole", "note": "[Ga(C₃H₄N₂)₂(H₂O)₄]³⁺ ⇌ [Ga(C₃H₄N₂)₂(OH)(H₂O)₃]²⁺ + H⁺.", "ωB97M-V": -3.6, "PBE0-D3(BJ)": -0.9, "r²SCAN-D4": -2.3, "LC-ωPBE-D3(BJ)": -0.5}], "agreement": {"margin": 0.5, "all methods": {"on_each_member's_sign": {"agree": 0, "disagree": 0, "too_close_to_tell": 4}, "on_each_pair's_order": {"agree": 0, "disagree": 0, "too_close_to_tell": 6}}, "PBE0-D3(BJ) against ωB97M-V": {"on_each_member's_sign": {"agree": 2, "disagree": 0, "too_close_to_tell": 2}, "on_each_pair's_order": {"agree": 1, "disagree": 0, "too_close_to_tell": 5}, "mean_difference": 2.77, "mean_absolute_difference_as_percent_of_the_mean_size": 83.5, "mean_absolute_difference_in_changes_between_members_as_percent_of_their_mean_size": null}, "r²SCAN-D4 against ωB97M-V": {"on_each_member's_sign": {"agree": 4, "disagree": 0}, "on_each_pair's_order": {"agree": 1, "disagree": 0, "too_close_to_tell": 5}, "mean_difference": 1.33, "mean_absolute_difference_as_percent_of_the_mean_size": 39.8, "mean_absolute_difference_in_changes_between_members_as_percent_of_their_mean_size": null}, "LC-ωPBE-D3(BJ) against ωB97M-V": {"on_each_member's_sign": {"agree": 0, "disagree": 0, "too_close_to_tell": 4}, "on_each_pair's_order": {"agree": 0, "disagree": 0, "too_close_to_tell": 6}, "mean_difference": 3.05, "mean_absolute_difference_as_percent_of_the_mean_size": 91.7, "mean_absolute_difference_in_changes_between_members_as_percent_of_their_mean_size": null}}}]}